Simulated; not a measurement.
{"formula": "Na2Ba2BiSb", "space_group": "P-6m2", "property": "Mössbauer parameters", "of": {"nucleus": "121Sb"}, "method": {"name": "r²SCAN+rVV10", "program": "dft", "known_error": "In our tests its isomer shifts missed 16 measured ones by 0.5 mm/s on average, and its quadrupole couplings missed 83 measured ones of various elements, three of them Sb's, by 10% in the median."}, "notes": ["The parameters are for atoms at rest. Velocities are for the γ ray of 37.13 keV. The coupling is eQVzz, for the ground level's tabulated quadrupole moment Q of −543 mb (Stone, IAEA, INDC(NDS)-0833, 2021).", "The isomer shift is against InSb, from the density at the nucleus by a straight line that is fitted to the measured shifts of 16 sites. In our tests that line put InSb itself at +0.47 mm/s, and not at zero. How well it ranks similar crystals hasn't been tested.", "Spin–orbit coupling is left out, which can move the gradients at and beside Bi and Sb. In our tests it moved some heavy elements' by next to nothing, and Bi's in Bi₂Se₃ by over half.", "The remaining notes are on the crystal's structure and ground state.", "The ground state's two gaps alone don't show whether spin–orbit coupling has inverted the bands.", "Without spin–orbit coupling, the gap in r²SCAN+rVV10 of a compound of Pb, Bi or Po can be far wider than the real one, as it is in PbTe and Bi₂Te₃.", "With spin–orbit coupling a gap in r²SCAN+rVV10 is usually too narrow, unless the bands are inverted, so it needn't be nearer the real one than the gap without."], "values": {"sites": {"Sb": {"isomer_shift_mm_per_s": 1.28, "quadrupole_coupling_mm_per_s": -0.31, "Vzz_1e21_V_per_m2": 0.71, "asymmetry": 0, "Vzz_axis": "along c"}}}, "structure": {"cell": {"a": 5.296, "c": 8.701}, "sites": [["Na", "1a", 0, 0, 0], ["Na", "1d", "1/3", "2/3", 0.5], ["Ba", "2i", "2/3", "1/3", 0.2473], ["Bi", "1b", 0, 0, 0.5], ["Sb", "1c", "1/3", "2/3", 0]], "relaxed_in": "r²SCAN+rVV10", "starting_structure": "a calculated one from the Open Quantum Materials Database"}, "ground_state": {"method": "r²SCAN+rVV10", "program": "dft", "energy_above_hull_meV_per_atom": 41, "magnetic_order": "none"}, "notes_on_the_results": {"notes": ["By Löwdin's projections, Sb's valence shell holds 1.59 s and 4.27 p electrons, of which the p orbital along the axis of Vzz holds 1.44 electrons, and the two across it 1.42 each on average. These counts move charge from anions to cations, so they compare only between sites with like neighbours, and to about 0.03 electron. In our tests an imbalance of under 0.2 electron followed the gradient poorly. In a few test crystals an s electron was worth about −19 mm/s of shift, and a p electron +1."]}, "run_times": {"this_property": ["r²SCAN+rVV10 single point with electric field gradients (6 atoms, 245 k-points): 16 s on 4 vCPUs (Intel Xeon).", "r²SCAN+rVV10 single point (6 atoms, 245 k-points): 20 s on 4 vCPUs (Intel Xeon).", "Together these used 2.4 vCPU-minutes."]}}